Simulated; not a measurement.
{"formula": "CdBeS2", "space_group": "Pna2_1", "property": "point defect", "of": {"defect": "Li on Cd's site"}, "method": {"name": "DD-RSH-CAM supercell at one k-point, with the atoms held where r²SCAN left them after a search in PBEsol, and corrected for its size", "program": "VASP 6.6.1, with our DFT code for the band gap and the permittivities, and pydefect 0.10.1 for the correction", "known_error": "Four deep acceptors' levels were 0.4 to 1.2 eV deeper than measured."}, "notes": ["Charges from +1 to −1 were calculated, in a supercell of 64 atoms whose images lie 11.8 Å apart. There, at one mean-value k-point, away from Γ, VASP relaxed nine defect structures with PBEsol, and then, with r²SCAN, the best at each charge that the defect held. A relaxation stops, often at its first step in the second functional, once it is predicted to gain under 4 meV more in the first or 8 meV in the second, and that gain is counted. One that runs out of steps may have up to 50 meV left. The size correction (after Kumagai and Oba) uses a static permittivity of 8.5 to 9.1 by axis.", "This Li has no valence electron left to give once the defect's charge is −1, so at +1 the further holes are on the host's atoms. Only the nearest neighbours are listed, so longer bonds may be left out.", "The remaining notes are on the crystal's structure and ground state.", "The gap in r²SCAN is typically 20 to 30% too narrow, by our tests."], "caution": "Some of these results are doubtful; see the notes after them.", "structure": {"cell": {"a": 6.443, "b": 7.657, "c": 6.196}, "sites": [["Cd", "4a", 0.0892, 0.1223, 0], ["Be", "4a", 0.0707, 0.6257, 0.0008], ["S", "4a", 0.0502, 0.596, 0.6592], ["S", "4a", 0.1111, 0.1543, 0.5927]], "relaxed_in": "r²SCAN", "starting_structure": "a calculated one from the Alexandria database"}, "values": {"host_band_gap_eV": 4.15, "stable_charges": [1, -1], "further_charges_may_be_stable": true, "transition_levels": [{"charges": "+1/-1", "above_valence_band_eV": 0.64, "below_conduction_band_eV": 3.51}]}, "ground_state": {"method": "r²SCAN", "program": "our DFT code", "energy_above_hull_meV_per_atom": 31, "magnetic_order": "none"}, "notes_on_the_results": {"notes": ["VASP then ran DD-RSH-CAM on three of the defect's structures and on the perfect cell, with the atoms held. Those are the states that were stable in r²SCAN or might become so, and the hybrid hasn't tested any other charge. The valence-band top is the perfect cell's highest level, moved by r²SCAN's step from its k-point to the true top, and the gap of 4.1 eV is DD-RSH-CAM's by our DFT code. DD-RSH-CAM's share of exact exchange falls from 100% at short range to 19% at long range, which is the inverse of the crystal's electronic permittivity, and is half way between at 0.4 Å.", "As the Fermi level rises through the gap, the defect's charge goes from +1 to −1. (+1/−1) lies 0.64 eV above the valence-band top and 3.51 eV below the conduction-band bottom. It takes more than one electron at once (negative U), and there the charge 0 lies 0.16 eV higher.", "Counting from the valence-band top, the study from r²SCAN's energies, in HSE06's gap of 3.6 eV, has (0/−1) at 0.45 eV. That puts (0/−1) 3.14 eV below HSE06's conduction-band bottom. That study's energy at a charge of 0 isn't plain r²SCAN's, whose self-interaction tends to spread a carrier. The trapped hole's energy is taken from its orbital, as calculated in the same structure without that carrier.", "At a charge of −1, it has 4 S at 2.44 to 2.49 Å, where Cd had 4 S at 2.54 Å. At a charge of +1, it has 4 S at 2.43 to 2.52 Å, where Cd had 4 S at 2.54 Å, and lies 0.4 Å off the site, and 2 S atoms have moved 0.6 to 0.8 Å off their sites, and two S have formed a bond of 2.13 Å.", "With self-interaction taken out, the study in r²SCAN traps a hole 0.45 eV from the valence-band top, at a charge of 0. Methods can differ by half an eV or more on such a carrier, even on one structure.", "No starting structure put a second hole into the first one's distortion, so a state with two may lie lower than any here, which would deepen its level or add one."]}, "run_times": {"this_property": ["Our DFT code, r²SCAN DFPT permittivity and Born charges with their ground state (16 atoms, 36 k-points, further k-points of its own for the field's response): 21 s on 16 vCPUs (AMD EPYC).", "Our DFT code, RPA@r²SCAN dielectric matrix at one q-point with its ground state (16 atoms, 2 k-points, 1,275 empty bands, 150 eV screening cutoff): 27 s on 16 vCPUs (AMD EPYC).", "Our DFT code, DD-RSH-CAM single point (16 atoms, 3×3×3 k-mesh): 47 s on 16 vCPUs (AMD EPYC).", "Our DFT code, r²SCAN single point (16 atoms, 36 k-points): 12 s on 4 vCPUs (AMD EPYC).", "Our DFT code, HSE06 single point (16 atoms, 3×3×3 k-mesh): 41 s on 16 vCPUs (AMD EPYC).", "Our DFT code, r²SCAN single point with band energies (16 atoms, 64 k-points, bands at 4 k-points): 17 s on 4 vCPUs (AMD EPYC).", "Our DFT code, r²SCAN DFPT Γ-point phonons, permittivity and Born charges with their ground state (16 atoms, 36 k-points, further k-points of its own for the field's response): 2.8 min on 4 vCPUs (Intel Xeon 6975P-C).", "pydefect, finite-size charge corrections, 17 runs: 2 to 3 s each on 4 vCPUs, summing to 42 s.", "Its runs, timed or not, include those on the perfect crystal, and the semilocal search for the defect's structures."]}}